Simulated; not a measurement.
{"formula": "VCrNiIr", "space_group": "Pmmm", "property": "plasma frequency and Fermi velocity", "method": {"name": "r²SCAN", "program": "The DFT code and BoltzTraP2 26.3.1", "known_error": "In our tests on 28 metals, its plasma frequencies missed the measured ones by 13% in the median and were mostly too high, most of all in the magnets Fe and FeSn, at 1.7 and 2.6 times the measured."}, "notes": ["BoltzTraP2 interpolated the bands from 637 irreducible k-points. The sums over the Fermi surface are at 300 K, without spin–orbit coupling. The plasma frequency is Drude's, unscreened. All electrons are taken to have one mean free path λ, which isn't calculated. Correlations that make electrons heavier are left out.", "These are the figures of the magnetic order that is given, and can change much with that order.", "The remaining notes are on the crystal's structure and ground state.", "r²SCAN puts the magnetic metals Cr, Fe and Co too low in energy beside many of their compounds, so one that has been made can seem unstable, most of all where that element is among its competing phases.", "r²SCAN can give a metal moments that are too large, or that the real one lacks, and can choose the wrong order."], "values": {"plasma_frequency_eV": 5.28, "rms_fermi_velocity_1e5_m_per_s": 4.12, "resistivity_times_mean_free_path_1e-16_ohm_m2": 8.07, "lowest_plasma_frequency_eV": 4.83, "highest_plasma_frequency_eV": 6.06, "resistivity_times_mean_free_path_along_best_axis_1e-16_ohm_m2": 6.51, "resistivity_times_mean_free_path_along_worst_axis_1e-16_ohm_m2": 9.45, "spin_polarisation_of_current_percent": -14}, "structure": {"cell": {"a": 3.636, "b": 3.749, "c": 3.699}, "sites": [["V", "1a", 0, 0, 0], ["Cr", "1f", 0.5, 0.5, 0], ["Ni", "1g", 0, 0.5, 0.5], ["Ir", "1d", 0.5, 0, 0.5]], "relaxed_in": "r²SCAN", "starting_structure": "a calculated one from the Alexandria database"}, "ground_state": {"method": "r²SCAN", "program": "dft", "energy_above_hull_meV_per_atom": 57, "magnetic_order": "ferrimagnetic"}, "notes_on_the_results": {"notes": ["The plasma frequency is 6.06 eV along c, 4.84 along b and 4.83 along a, with a root mean square of 5.28.", "The resistivity times λ is 6.51 × 10⁻¹⁶ Ω m² along c, 8.92 along b and 9.45 along a, with a harmonic mean of 8.07.", "The mean plasma frequency is 3.46 eV for the majority spin and 3.98 eV for the minority spin, which add in squares. In these sums the two spins have 0.25 and 0.54 states per eV and atom, with root-mean-square velocities of 4.77 and 3.78 × 10⁵ m/s. With one relaxation time, the current's spin polarisation is 14%, in favour of the minority spin."]}, "run_times": {"this_property": ["r²SCAN single point with band energies, 3 runs (4 atoms, 4,056 k-points, spin-polarised): from 15 s (bands at 320 k-points) to 20 s (bands at 250 k-points) on 16 vCPUs (AMD EPYC), summing to 51 s.", "BoltzTraP2, band interpolation and Boltzmann transport, 2 runs (4 atoms, 13 bands): 20 s (637 irreducible k-points) and 22 s (250 irreducible k-points) on 4 vCPUs (AMD EPYC).", "Together these used 16 vCPU-minutes."]}}